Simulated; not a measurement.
{"formula": "Fe2CoNi3", "space_group": "Cmmm", "property": "Bader charges", "method": {"name": "r²SCAN, with Bader's analysis of the density", "program": "our DFT code", "known_error": "In our tests on over 100 crystals, our DFT code's and VASP's mean charges of an element differed by 0.01 e in the median, and by about 0.3 e at most, in perchlorates, where our DFT code's match a calculation with all the electrons."}, "notes": ["A Bader charge is not an oxidation state: in a salt it's usually smaller, and in an alloy it also counts how the atoms share the space.", "Our own script averages the atoms' charges, and gives any maximum of the density on a bond between two like atoms of a non-metal or metalloid to those atoms.", "Electrons between the atoms, as in an electride, count as an atom's unless the density has a maximum there.", "The remaining notes are on the crystal's structure and ground state.", "r²SCAN puts the magnetic metals Cr, Fe and Co too low in energy beside many of their compounds, so one that has been made can seem unstable, most of all where that element is among its competing phases.", "r²SCAN can give a metal moments that are too large, or that the real one lacks, and can choose the wrong order."], "structure": {"cell": {"a": 3.5, "b": 10.615, "c": 3.556}, "sites": [["Fe", "4i", 0, 0.3384, 0], ["Co", "2a", 0, 0, 0], ["Ni", "2c", 0.5, 0, 0.5], ["Ni", "4j", 0, 0.166, 0.5]], "relaxed_in": "r²SCAN", "starting_structure": "a calculated one from the Alexandria database"}, "values": {"mean_charges_e": {"Fe": 0.39, "Co": 0.03, "Ni": -0.27}, "mean_basin_volumes_Å3": {"Fe": 10.5, "Co": 10.8, "Ni": 11.4}}, "ground_state": {"method": "r²SCAN", "program": "our DFT code", "energy_above_hull_meV_per_atom": 53, "magnetic_order": "ferromagnetic"}, "run_times": {"this_property": ["Our DFT code, r²SCAN single point with Bader charges (6 atoms, 1,344 k-points, spin-polarised): 95 s on 4 vCPUs (AMD EPYC)."]}}